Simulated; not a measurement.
{"formula": "Mg2In5Bi5", "space_group": "C2/m", "property": "plasma frequency and Fermi velocity", "method": {"name": "r²SCAN+rVV10", "program": "The DFT code and BoltzTraP2 26.3.1", "known_error": "In our tests on 28 metals, its plasma frequencies missed the measured ones by 13% in the median and were mostly too high, most of all in the magnets Fe and FeSn, at 1.7 and 2.6 times the measured."}, "notes": ["BoltzTraP2 interpolated the bands from 3534 irreducible k-points. The sums over the Fermi surface are at 300 K, without spin–orbit coupling. The plasma frequency is Drude's, unscreened. All electrons are taken to have one mean free path λ, which isn't calculated. Correlations that make electrons heavier are left out."], "values": {"plasma_frequency_eV": 3.46, "rms_fermi_velocity_1e5_m_per_s": 6.39, "resistivity_times_mean_free_path_1e-16_ohm_m2": 28.7, "lowest_plasma_frequency_eV": 2.54, "highest_plasma_frequency_eV": 4.01, "resistivity_times_mean_free_path_along_best_axis_1e-16_ohm_m2": 21.7, "resistivity_times_mean_free_path_along_worst_axis_1e-16_ohm_m2": 48.0}, "structure": {"cell": {"a": 7.413, "b": 5.304, "c": 18.243, "beta": 97.1}, "sites": [["Mg", "4i", 0.1749, 0, 0.7372], ["In", "2a", 0, 0, 0], ["In", "4i", 0.3236, 0, 0.164], ["In", "4i", 0.3923, 0, 0.5823], ["Bi", "2c", 0, 0, 0.5], ["Bi", "4i", 0.2176, 0, 0.321], ["Bi", "4i", 0.3253, 0, 0.9021]], "relaxed_in": "r²SCAN+rVV10", "starting_structure": "a calculated one from the Alexandria database"}, "ground_state": {"method": "r²SCAN+rVV10", "program": "dft", "energy_above_hull_meV_per_atom": 71, "magnetic_order": "none"}, "notes_on_the_results": {"notes": ["The plasma frequency is 4.01 eV along b, 3.65 at 12° from a and 2.54 at 12° from the normal to the ab plane, with a root mean square of 3.46. On their own k-mesh, these sums have 0.33 states per eV and atom at the Fermi level.", "The resistivity times λ is 21.7 × 10⁻¹⁶ Ω m² along b, 26.7 at 11° from a and 48.0 at 11° from the normal to the ab plane, with a harmonic mean of 28.7."]}, "run_times": {"this_property": ["r²SCAN+rVV10 single point with band energies, 10 runs (12 atoms, 144 k-points): from 14 s (bands at 61 k-points) to 1.7 min (bands at 1,767 k-points) on 16 vCPUs (AMD EPYC), summing to 7.3 min.", "BoltzTraP2, band interpolation and Boltzmann transport, 4 runs (12 atoms, 6 bands): from 4 s (61 irreducible k-points) to 8 s (1,313 irreducible k-points) on 4 vCPUs (AMD EPYC), summing to 22 s.", "BoltzTraP2, band interpolation and Boltzmann transport (12 atoms, 6 bands, 3,534 irreducible k-points): 44 s on 32 vCPUs (AMD EPYC).", "Together these used 2.4 vCPU-hours."]}}